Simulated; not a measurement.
{"formula": "PrNdGeI2", "space_group": "P3m1", "property": "effective masses", "method": {"name": "r²SCAN+rVV10 without spin–orbit coupling or phonons, as the bare bands' conductivity masses, averaged over each edge's carriers at 300 K", "program": "Our DFT code and BoltzTraP2 26.3.1", "known_error": "We have no test with 4f electrons in the core, and in our tests on two lead chalcogenides, of whose gaps spin–orbit coupling takes much, masses without it were about four times the measured ones or more."}, "notes": ["A carrier's mass is the harmonic mean over directions.", "The distance to the next band is the least at one k-point, among the states within 0.1 eV of the edge.", "Spin–orbit coupling on its heavy atoms can change the masses markedly.", "Real 4f levels, which are left out, can lie within the gap, and then take the place of a band edge.", "Spin–orbit coupling splits a degenerate valence top, and can make the holes' density-of-states mass lighter.", "The remaining notes are on the crystal's structure and ground state.", "Pr and Nd are calculated as trivalent, with their 4f electrons held in the core, so those moments and levels are left out. Their PAW files are pslibrary's, regenerated with an added f projector that was set by agreement with VASP.", "Nd is really divalent in salts such as its diiodide, but is held trivalent here. So this crystal may really lie above a mixture that holds Nd²⁺."], "caution": "Some of these results are doubtful; see the notes after them.", "structure": {"cell": {"a": 4.367, "c": 10.814}, "sites": [["Pr", "1a", 0, 0, 0], ["Nd", "1b", "1/3", "2/3", 0.3043], ["Ge", "1c", "2/3", "1/3", 0.1534], ["I", "1a", 0, 0, 0.4923], ["I", "1b", "1/3", "2/3", 0.809]], "relaxed_in": "r²SCAN+rVV10", "starting_structure": "a calculated one from the Open Quantum Materials Database"}, "values": {"electron_mass_mₑ": 0.29, "electron_masses_by_direction_mₑ": {"in the ab plane": 0.21, "along c": 1.2}, "electron_density_of_states_mass_mₑ": 1.0, "effective_density_of_conduction_states_at_300_K_per_cm3": 2.6e+19, "conduction_bottom_at": "M", "distance_to_the_next_conduction_band_eV": 2.45, "hole_mass_mₑ": 1.1, "hole_masses_by_direction_mₑ": {"in the ab plane": 0.77, "along c": 7.5}, "hole_density_of_states_mass_mₑ": 2.0, "effective_density_of_valence_states_at_300_K_per_cm3": 7.3e+19, "valence_top_at": "Γ", "distance_to_the_next_valence_band_eV": 0.0}, "ground_state": {"method": "r²SCAN+rVV10", "program": "our DFT code", "energy_above_hull_meV_per_atom": 2, "magnetic_order_without_4f_moments": "none"}, "notes_on_the_results": {"notes": ["Two bands meet at the valence top, to within 5 meV.", "Spin–orbit coupling, which is left out, may take much of so narrow a gap or invert it, which would make these masses false.", "The remaining notes are on the crystal's structure and ground state.", "A further run in VASP shows that spin–orbit coupling may open, close or invert a gap in the ground state.", "In r²SCAN+rVV10, a gap as narrow as this crystal's is often half the real one, or less."]}, "run_times": {"this_property": ["Our DFT code, r²SCAN+rVV10 single point with band energies (5 atoms, 144 k-points, bands at 50 k-points): 25 s on 4 vCPUs (Intel Xeon).", "Our DFT code, r²SCAN+rVV10 single point with band energies, 5 runs (5 atoms, 144 k-points): from 15 s (bands at 256 k-points) to 25 s (bands at 251 k-points) on 16 vCPUs (Intel Xeon), summing to 90 s.", "BoltzTraP2, band interpolation and Boltzmann transport (5 atoms, 3 bands, 699 irreducible k-points): 34 s on 4 vCPUs (AMD EPYC).", "Together these used 28 vCPU-minutes."]}}